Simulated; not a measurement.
{"formula": "NaGd3Ti2Sb2O14", "space_group": "C2/m", "property": "Mössbauer parameters", "of": {"nucleus": "121Sb"}, "method": {"name": "r²SCAN", "program": "dft", "known_error": "In our tests its isomer shifts missed 16 measured ones by 0.5 mm/s on average, and its quadrupole couplings missed 83 measured ones of various elements, three of them Sb's, by 10% in the median."}, "notes": ["The parameters are for atoms at rest. Velocities are for the γ ray of 37.13 keV. The coupling is eQVzz, for the ground level's tabulated quadrupole moment Q of −543 mb (Stone, IAEA, INDC(NDS)-0833, 2021).", "The hyperfine field rests on the calculated magnetic order, leaves out its orbital and dipolar parts, and isn't given as a value. At Sb in Pd₂MnSb it was 15% too large (Phys. Rev. C 13, OSTI 7362589).", "The isomer shift is against InSb, from the density at the nucleus by a straight line that is fitted to the measured shifts of 16 sites. In our tests that line put InSb itself at +0.47 mm/s, and not at zero. How well it ranks similar crystals hasn't been tested.", "Spin–orbit coupling is left out, which can move the gradients at and beside Gd and Sb. In our tests it moved some heavy elements' by next to nothing, and Bi's in Bi₂Se₃ by over half.", "The gradients are those of the magnetic state, whose order, uneven filling of the orbitals or slight distortion can give a site a gradient or an asymmetry that the structure's symmetry forbids.", "Where the asymmetry is near 1, the signs and Vzz's axis say little.", "The remaining notes are on the crystal's structure and ground state.", "The gap in r²SCAN is typically 20 to 30% too narrow, by our tests.", "r²SCAN can choose the wrong magnetic order, or give one to a crystal that really has none."], "caution": "The crystal's structure or ground state is in some doubt; see the notes after the results.", "values": {"sites": {"Sb": {"isomer_shift_mm_per_s": 8.34, "quadrupole_coupling_mm_per_s": 3.16, "Vzz_1e21_V_per_m2": -7.22, "asymmetry": 0.81, "Vzz_axis": "at 12° to its shortest bond (to O)", "contact_hyperfine_field_T": null}}}, "structure": {"cell": {"a": 12.477, "b": 7.33, "c": 7.197, "beta": 124.6}, "sites": [["Na", "2a", 0, 0, 0], ["Gd", "2c", 0, 0, 0.5], ["Gd", "4e", 0.25, 0.25, 0], ["Ti", "2b", 0, 0.5, 0], ["Ti", "2d", 0, 0.5, 0.5], ["Sb", "4f", 0.25, 0.25, 0.5], ["O", "4i", 0.1305, 0, 0.8713], ["O", "4i", 0.1727, 0, 0.4278], ["O", "4i", 0.4291, 0, 0.1815], ["O", "8j", 0.1236, 0.2996, 0.5761], ["O", "8j", 0.1297, 0.3081, 0.1784]], "relaxed_in": "r²SCAN", "starting_structure": "a calculated one from the Alexandria database"}, "ground_state": {"method": "r²SCAN", "program": "dft", "energy_above_hull_meV_per_atom": 0, "magnetic_order": "ferrimagnetic", "kind_of_order_is_decided_in_this_method": false}, "notes_on_the_results": {"notes": ["At Sb the calculation gives a contact hyperfine field of +0.4 T, counted as positive along the crystal's net spin moment.", "By Löwdin's projections, Sb's valence shell holds 0.97 s and 1.76 p electrons, of which the p orbital along the axis of Vzz holds 0.59 electrons, and the two across it 0.59 each on average. These counts move charge from anions to cations, so they compare only between sites with like neighbours, and to about 0.03 electron. In our tests an imbalance of under 0.2 electron followed the gradient poorly. In a few test crystals an s electron was worth about −19 mm/s of shift, and a p electron +1.", "The remaining notes are on the crystal's structure and ground state.", "The magnetic order is undecided, since the lowest states are too close to rank with confidence."]}, "run_times": {"this_property": ["r²SCAN single point with electric field gradients (22 atoms, 144 k-points, spin-polarised): 80 s on 16 vCPUs (Intel Xeon).", "r²SCAN single point (22 atoms, 144 k-points, spin-polarised): 1.9 min on 16 vCPUs (Intel Xeon).", "Together these used 51 vCPU-minutes."]}}